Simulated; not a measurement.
{"formula": "Sr2AgGa3Sn4", "space_group": "P-4m2", "property": "plasma frequency and Fermi velocity", "method": {"name": "r²SCAN", "program": "The DFT code and BoltzTraP2 26.3.1", "known_error": "In our tests on 28 metals, its plasma frequencies missed the measured ones by 13% in the median and were mostly too high, most of all in the magnets Fe and FeSn, at 1.7 and 2.6 times the measured."}, "notes": ["BoltzTraP2 interpolated the bands from 3420 irreducible k-points. The sums over the Fermi surface are at 300 K, without spin–orbit coupling. The plasma frequency is Drude's, unscreened. All electrons are taken to have one mean free path λ, which isn't calculated. Correlations that make electrons heavier are left out.", "The remaining notes are on the crystal's structure and ground state.", "r²SCAN puts grey tin, the reference for Sn, about 0.1 eV per atom too far below white tin, the metal (against the real difference in Mehl et al., arXiv:2010.07168). So a metal's formation energy can be about 0.1 eV too high for each Sn atom, as our fit to measured intermetallics also finds, with a wide scatter. That changes its energy above the hull only where elemental Sn is a competing phase."], "values": {"plasma_frequency_eV": 4.94, "rms_fermi_velocity_1e5_m_per_s": 9.38, "resistivity_times_mean_free_path_1e-16_ohm_m2": 20.6, "lowest_plasma_frequency_eV": 1.68, "highest_plasma_frequency_eV": 5.93, "resistivity_times_mean_free_path_along_best_axis_1e-16_ohm_m2": 14.6, "resistivity_times_mean_free_path_along_worst_axis_1e-16_ohm_m2": 110}, "structure": {"cell": {"a": 4.92, "c": 10.771}, "sites": [["Sr", "2g", 0, 0.5, 0.2362], ["Ag", "1a", 0, 0, 0], ["Ga", "1b", 0.5, 0.5, 0], ["Ga", "2g", 0, 0.5, 0.6259], ["Sn", "1c", 0.5, 0.5, 0.5], ["Sn", "1d", 0, 0, 0.5], ["Sn", "2g", 0, 0.5, 0.8719]], "relaxed_in": "r²SCAN", "starting_structure": "a calculated one from the Alexandria database"}, "ground_state": {"method": "r²SCAN", "program": "dft", "energy_above_hull_meV_per_atom": 71, "magnetic_order": "none"}, "notes_on_the_results": {"notes": ["The plasma frequency is 5.93 eV in the ab plane and 1.68 along c, with a root mean square of 4.94. On their own k-mesh, these sums have 0.28 states per eV and atom at the Fermi level.", "The resistivity times λ is 14.6 × 10⁻¹⁶ Ω m² in the ab plane and 110 along c, with a harmonic mean of 20.6."]}, "run_times": {"this_property": ["r²SCAN single point with band energies (10 atoms, 192 k-points, bands at 40 k-points): 37 s on 4 vCPUs (Intel Xeon).", "r²SCAN single point with band energies, 11 runs (10 atoms, 192 k-points): from 15 s (bands at 90 k-points) to 80 s (bands at 1,710 k-points) on 16 vCPUs (AMD EPYC), summing to 7.4 min.", "BoltzTraP2, band interpolation and Boltzmann transport, 5 runs (10 atoms): from 6 s (4 bands, 40 irreducible k-points) to 20 s (6 bands, 1,281 irreducible k-points) on 4 vCPUs (AMD EPYC), summing to 52 s.", "BoltzTraP2, band interpolation and Boltzmann transport (10 atoms, 6 bands, 3,420 irreducible k-points): 63 s on 32 vCPUs (Intel Xeon).", "Together these used 2.6 vCPU-hours."]}}